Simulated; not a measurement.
{"formula": "ScFe2Ge2", "space_group": "I4/mmm", "property": "magnetocrystalline anisotropy and orbital moments", "method": {"name": "r²SCAN with spin–orbit coupling, in the projected form, by second variation, summed by tetrahedra", "program": "dft", "known_error": "On 20 ferromagnetic metals in our tests, given their measured structures and orders, it had the measured easy direction for 16 and the anisotropy constant within a factor of two for 10, but another order can reverse its sign. r²SCAN has no unique form for spins that can tilt. On 60 random magnets with small cells, in the DFT code but with smearing, older PAW data and coarser k-meshes, the spin–orbit part in its multicollinear form, which we trust less, differed from the projected form's by a median of 21%, and had the other sign for 6. In the projected form, second variation came within 10% of self-consistent runs for 56 of the 58 of those that had both."}, "notes": ["The anisotropy is for 0 K, and includes the dipolar energy. We haven't tested the orbital moments against measurements.", "The remaining notes are on the crystal's structure and ground state.", "r²SCAN puts the magnetic metals Cr, Fe and Co too low in energy beside many of their compounds, so one that has been made can seem unstable, most of all where that element is among its competing phases.", "r²SCAN can give a metal moments that are too large, or that the real one lacks, and can choose the wrong order."], "structure": {"cell": {"a": 3.767, "c": 10.938}, "sites": [["Sc", "2a", 0, 0, 0], ["Fe", "4d", 0, 0.5, 0.25], ["Ge", "4e", 0, 0, 0.3905]], "relaxed_in": "r²SCAN", "starting_structure": "a calculated one from the Alexandria database"}, "values": {"anisotropy_constant_MJ_per_m3": -0.44, "anisotropy_energy_meV_per_magnetic_atom": -0.11, "easy_plane_at_right_angles_to": "c", "direction_is_clear_of_the_k_point_error": true, "field_that_turns_it_out_of_the_plane_T": 1.4, "spin_magnetisation_T": 0.79, "orbital_moments_μB": {"spins along c": {"Sc": 0.001, "Fe": 0.062}, "spins along a": {"Sc": 0.016, "Fe": 0.062}}}, "ground_state": {"method": "r²SCAN", "program": "dft", "energy_above_hull_meV_per_atom": 20, "magnetic_order": "ferromagnetic"}, "notes_on_the_results": {"notes": ["Spin–orbit coupling is added to the collinear state by second variation. In r²SCAN the spin moments within atomic spheres are Sc 0.03, Fe 2.72, Ge −0.05 μB.", "The spins lie in the plane at right angles to c. Along c they cost 0.108 meV per magnetic atom more, so K = −0.44 MJ/m³, to within about 0.01 from the k-points and how they are summed.", "In meV per magnetic atom, the energy along a less that along c is made of −0.042 from spin–orbit coupling in second variation with smearing, +0.006 from removing the smearing and −0.072 from the dipolar fields between the atoms (without a sample's shape). Half the change in each element's spin–orbit energy is Sc −0.014, Fe −0.011, Ge −0.018. That splits what two elements cause together equally between them, and would add up to the first part if second order were exact.", "Orbital moments are means over a site's atoms, projected on orthogonalised (Löwdin) atomic orbitals, in second variation, and positive where parallel to the atom's spin.", "As a magnet it has no easy axis, and so no magnetic hardness.", "The dipolar part is summed over the spin density of the run without spin–orbit coupling. It leaves out each atom's field on itself, taking an atom to be all the points that lie nearest to it. With touching spheres as the atoms, it would be −0.069 meV per magnetic atom, in place of −0.072.", "In its projected form, r²SCAN sees the spin density only along the direction that is being tested, so a tilt of the spins away from that direction has no exchange field.", "The finest k-mesh has 4,096 points. The directions' energies are summed on it by tetrahedra, which have no smearing but converge more slowly with the k-mesh. The density, the spin and orbital moments and the elements' shares have a Gaussian smearing of 0.1 eV. The PAW data and the cutoff, of 561 eV, are the defaults of the DFT code."]}, "run_times": {"this_property": ["r²SCAN single point (5 atoms, 512 k-points, spin-polarised): 20 s on 4 vCPUs (Intel Xeon).", "NumPy and SciPy, dipolar sum over the spin density: 3 s on 4 vCPUs (Intel Xeon).", "r²SCAN single point with force-theorem magnetic anisotropy, continued from the converged state, 2 runs (5 atoms, 512 k-points, spin-polarised): 55 s and 2.2 min (4,096-point k-mesh for the non-self-consistent bands) on 4 vCPUs (Intel Xeon).", "Together these used 14 vCPU-minutes."]}}